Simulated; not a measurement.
{"formula": "Sr2AlSbO6", "space_group": "Fm-3m", "property": "phonon spectrum", "method": {"name": "harmonic phonons by finite displacements in r²SCAN", "program": "Our DFT code for the forces and phonopy 4.13 for the interpolation, with our own scripts for the force constants and sums", "known_error": "In our tests of r²SCAN, 11 of 136 crystals with a measured structure had an imaginary mode, and in 7 crystals whose lowest mode was at 20i to 73i cm⁻¹, VASP's lay within 9 cm⁻¹ of it."}, "notes": ["The force constants are from frozen waves at 6 distinct wavevectors, on a superlattice that is at least 15 Å across.", "The LO–TO splitting is from Born charges and ε∞ found by perturbation theory in our DFT code with r²SCAN.", "The zone's boundary is listed only where a wave doubles the cell.", "The dispersion's lines are in the reciprocal axes of the conventional cell, and run from Γ up to the wave that doubles the primitive cell. A point with * is interpolated, which is least sure for the lowest branches, and can make a real mode imaginary. At ζ = 0 the longitudinal modes have their shift for that direction.", "A negative frequency is an imaginary one.", "The values leave out spin–orbit coupling.", "The remaining notes are on the crystal's structure and ground state.", "The gap in r²SCAN is typically 20 to 30% too narrow, by our tests."], "caution": "Some of these results are doubtful; see the notes after them.", "values": {"has_imaginary_modes": true, "most_imaginary_frequency_cm-1": -51, "most_imaginary_at": "Γ", "highest_frequency_cm-1": 823, "optical_frequencies_at_gamma_cm-1": [-51, -51, -51, 146, 146, 146, 156, 156, 156, 276, 276, 276, 318, 318, 318, 417, 417, 417, 427, 427, 427, 537, 537, 684, 684, 684, 823], "frequencies_at_zone_boundary_cm-1": {"X": [67, 117, 120, 120, 124, 124, 174, 174, 186, 216, 284, 284, 306, 307, 310, 310, 318, 318, 324, 324, 454, 454, 462, 521, 542, 685, 685, 689, 747, 799], "L": [104, 104, 125, 125, 133, 140, 165, 165, 193, 193, 198, 204, 236, 301, 301, 339, 360, 360, 380, 380, 401, 401, 464, 511, 623, 623, 633, 633, 807, 820]}, "dispersion_cm-1": {"(ζ, 0, 0)": {"ζ = 0": [-51, -51, -51, 0, 0, 0, 146, 146, 146, 156, 156, 192, 276, 276, 276, 318, 318, 398, 417, 417, 427, 427, 427, 507, 537, 537, 684, 684, 792, 823], "ζ = 1/2": [31, 88, 88, 132, 134, 136, 136, 162, 162, 173, 173, 220, 290, 290, 293, 319, 319, 344, 382, 382, 445, 445, 445, 505, 540, 613, 685, 685, 773, 818], "ζ = 1": [67, 117, 120, 120, 124, 124, 174, 174, 186, 216, 284, 284, 306, 307, 310, 310, 318, 318, 324, 324, 454, 454, 462, 521, 542, 685, 685, 689, 747, 799]}, "(ζ, ζ, 0)": {"ζ = 0": [-51, -51, -51, 0, 0, 0, 146, 146, 146, 156, 156, 192, 276, 276, 276, 318, 318, 398, 417, 417, 427, 427, 427, 507, 537, 537, 684, 684, 792, 823], "ζ = 1/2": [97, 108, 123, 133, 137, 151, 165, 167, 175, 192, 194, 216, 248, 301, 317, 321, 330, 357, 382, 398, 398, 405, 485, 500, 591, 623, 633, 685, 792, 815], "ζ = 1": [67, 117, 120, 120, 124, 124, 174, 174, 186, 216, 284, 284, 306, 307, 310, 310, 318, 318, 324, 324, 454, 454, 462, 521, 542, 685, 685, 689, 747, 799]}, "(ζ, ζ, ζ)": {"ζ = 0": [-51, -51, -51, 0, 0, 0, 146, 146, 146, 156, 156, 192, 276, 276, 276, 318, 318, 398, 417, 417, 427, 427, 427, 507, 537, 537, 684, 684, 792, 823], "ζ = 1/4*": [69, 69, 104, 117, 117, 126, 138, 141, 141, 170, 170, 191, 258, 295, 295, 328, 328, 374, 395, 395, 423, 423, 447, 509, 570, 570, 670, 670, 799, 822], "ζ = 1/2": [104, 104, 125, 125, 133, 140, 165, 165, 193, 193, 198, 204, 236, 301, 301, 339, 360, 360, 380, 380, 401, 401, 464, 511, 623, 623, 633, 633, 807, 820]}}, "density_of_states": {"bin_width_cm-1": 50, "percent_of_modes": [0, 3, 18, 11, 7, 7, 12, 9, 6, 3, 4, 3, 4, 6, 0, 3, 3], "percent_imaginary": 0.1}, "mean_frequency_cm-1": null, "zero_point_energy_meV_per_atom": null, "vibrational_entropy_J_per_K_mol_atoms": null, "isochoric_heat_capacity_J_per_K_mol_atoms": null}, "structure": {"cell": {"a": 7.771}, "sites": [["Sr", "8c", 0.25, 0.25, 0.25], ["Al", "4a", 0, 0, 0], ["Sb", "4b", 0.5, 0.5, 0.5], ["O", "24e", 0.2464, 0, 0]], "relaxed_in": "r²SCAN", "starting_structure": "a calculated one from the Open Quantum Materials Database"}, "ground_state": {"method": "r²SCAN", "program": "our DFT code", "energy_above_hull_meV_per_atom": 0, "magnetic_order": "none"}, "notes_on_the_results": {"notes": ["There are imaginary modes at 1 of the 6 wavevectors that were calculated. The lowest calculated mode is 51i cm⁻¹ at Γ. It has 100% of its kinetic energy on O. O moves furthest. So the crystal would distort at 0 K, unless zero-point motion prevents it. Heat can make such a structure stable, which harmonic phonons can't show.", "The optical frequencies at Γ are without the shift of the longitudinal modes, which takes none above the highest.", "The sums over the modes don't count as values, since they need every mode to be real. With every imaginary mode taken as a real one of the same size, the sums over the zone give a mean frequency of 347 cm⁻¹, a zero-point energy of 64.5 meV per atom, and at 298 K an entropy of 20.2 and a heat capacity of 19.3 J/(K·mol of atoms). The lowest gap in the spectrum runs from 521 to 537 cm⁻¹."]}, "run_times": {"this_property": ["Our DFT code, r²SCAN single point, 14 runs: from 4 s (10 atoms, 128 k-points) to 85 s (40 atoms, 32 k-points) on 4 vCPUs, summing to 7.3 min.", "Our DFT code, r²SCAN single point, 11 runs (40 atoms, 32 k-points): 14 to 32 s each on 16 vCPUs, summing to 4.1 min.", "Our DFT code, r²SCAN DFPT permittivity and Born charges with their ground state (10 atoms, 5×5×5 k-mesh, further k-points of its own for the field's response): 19 s on 4 vCPUs (Intel Xeon).", "phonopy, phonon spectrum and thermal properties from given force constants (10 atoms): 2 s on 4 vCPUs (AMD EPYC).", "phonopy, phonon density of states from given force constants (10 atoms): 2 s on 4 vCPUs (AMD EPYC).", "phonopy, phonon dispersion from given force constants (10 atoms): 3 s on 4 vCPUs (AMD EPYC).", "Together these used 96 vCPU-minutes."]}}